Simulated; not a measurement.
{"formula": "MgSiO3", "space_group": "Pbca", "property": "electronic permittivity and Born charges", "method": {"name": "HSE06 perturbation theory, with the ions held, on the structure from r²SCAN", "program": "dft", "known_error": "In our tests of HSE06 on 19 crystals without moments, the electronic permittivity was typically 2% from the measured one, and at worst 35% too low."}, "notes": ["The indices and the reflectance, at normal incidence, hold well below the gap and above the vibrations, and the polarisability is by Clausius and Mossotti's relation. A single permittivity is a mean over directions, and the single index and the reflectance follow from the mean electronic permittivity. The principal indices are listed lowest first, and the birefringence is their spread.", "Tensors have x along a and y in the plane of a and b, and a Born tensor is that of the atom at its site's listed position, with a row for each direction of the field. An element's sites are numbered in the structure's order.", "The structure's stability wasn't tested in HSE06.", "The remaining notes are on the crystal's structure and ground state.", "The gap in r²SCAN is typically 20 to 30% too narrow, by our tests."], "values": {"electronic_permittivity": 2.69, "refractive_index": 1.64, "principal_refractive_indices": [1.637, 1.639, 1.645], "birefringence": 0.008, "reflectance_below_the_gap": 0.059, "electronic_polarisability_Å3_per_formula_unit": 4.47, "electronic_permittivity_tensor": [[2.71, 0, 0], [0, 2.69, 0], [0, 0, 2.68]], "born_charges_e": [{"site": "Mg1", "mean": 2.14, "tensor": [[2.03, -0.01, 0.02], [0.01, 2.21, 0], [0.01, -0.02, 2.2]]}, {"site": "Mg2", "mean": 2.15, "tensor": [[2.08, 0.02, 0.1], [0.04, 2.22, 0.02], [0.07, 0.01, 2.14]]}, {"site": "Si1", "mean": 3.18, "tensor": [[3.35, -0.04, -0.21], [-0.06, 3.06, 0.16], [-0.05, -0.04, 3.12]]}, {"site": "Si2", "mean": 3.15, "tensor": [[3.43, 0.07, -0.17], [0.08, 3.05, 0.13], [0.09, -0.04, 2.97]]}, {"site": "O1", "mean": -1.77, "tensor": [[-1.56, -0.03, 0.01], [-0.04, -2.21, 0.01], [0, -0.08, -1.55]]}, {"site": "O2", "mean": -1.72, "tensor": [[-1.53, 0.02, -0.08], [0.04, -1.65, -0.36], [-0.07, -0.37, -1.99]]}, {"site": "O3", "mean": -1.81, "tensor": [[-2.36, -0.1, -0.52], [-0.11, -1.38, 0.16], [-0.51, 0.14, -1.69]]}, {"site": "O4", "mean": -1.81, "tensor": [[-2.25, -0.03, 0.73], [-0.04, -1.44, -0.18], [0.63, -0.14, -1.73]]}, {"site": "O5", "mean": -1.71, "tensor": [[-1.64, 0.16, 0.06], [0.18, -1.6, -0.37], [0.17, -0.37, -1.9]]}, {"site": "O6", "mean": -1.79, "tensor": [[-1.55, 0, 0.04], [0.03, -2.26, -0.01], [0.01, -0.11, -1.56]]}]}, "measured": ["Measured: electronic permittivity 2.76 (along a, 60 K, polarised infrared reflectance).", "Measured: electronic permittivity 2.69 (along b, 60 K, polarised infrared reflectance).", "Measured: refractive index 1.659 (enstatite, at 589 nm, mean index).", "Measured: size of the birefringence 0.01 (enstatite, at 589 nm).", "Measured: size of the birefringence 0.009 (enstatite (orthorhombic))."], "structure": {"cell": {"a": 5.174, "b": 18.238, "c": 8.811}, "sites": [["Mg", "8c", 0.1359, 0.1241, 0.1543], ["Mg", "8c", 0.143, 0.1232, 0.5128], ["Si", "8c", 0.0497, 0.7284, 0.6582], ["Si", "8c", 0.2004, 0.0265, 0.8373], ["O", "8c", 0.0327, 0.6833, 0.1596], ["O", "8c", 0.0412, 0.6889, 0.4973], ["O", "8c", 0.1062, 0.5525, 0.6939], ["O", "8c", 0.1674, 0.1969, 0.7213], ["O", "8c", 0.1882, 0.5674, 0.9827], ["O", "8c", 0.1987, 0.5623, 0.3402]], "relaxed_in": "r²SCAN", "starting_structure": "a measured one from the Crystallography Open Database"}, "ground_state": {"method": "r²SCAN", "program": "dft", "energy_above_hull_meV_per_atom": 0, "magnetic_order": "none"}, "run_times": {"this_property": ["HSE06 single point (80 atoms, 6 k-points): 53 s on 16 vCPUs (AMD EPYC).", "HSE06 DFPT permittivity and Born charges with their ground state (80 atoms, 6 k-points): 22 min on 32 vCPUs (AMD EPYC).", "Together these used 12 vCPU-hours."]}}